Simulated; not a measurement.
{"formula": "C8H16Cl2N2OPtS", "space_group": "P-1", "property": "effective masses", "method": {"name": "r²SCAN+rVV10 without spin–orbit coupling or phonons, as the bare bands' conductivity masses, averaged over each edge's carriers at 300 K", "program": "The DFT code and BoltzTraP2 26.3.1"}, "notes": ["A carrier's mass is the harmonic mean over directions.", "The distance to the next band is the least at one k-point, among the states within 0.1 eV of the edge.", "A density-of-states mass gives the effective density of states at 300 K, and can lie under the conductivity mass where a band isn't parabolic.", "Spin–orbit coupling on its heavy atoms can change the masses markedly.", "Values are capped at 50 mₑ. A heavier mass is only rough, and the interpolation's noise can make it far too light.", "Coordinates of k are in the reciprocal axes of the conventional cell.", "The remaining notes are on the crystal's structure and ground state.", "In a crystal of molecules, the gap in r²SCAN+rVV10 was typically 35 to 45% narrower than by G₀W₀ in our tests."], "values": {"electron_mass_mₑ": 13, "electron_masses_by_direction_mₑ": {"at 6° from [1−1−1]": 6.1, "at 16° from [1−11]": 22, "at 13° from [110]": "over 50"}, "electron_density_of_states_mass_mₑ": 11, "effective_density_of_conduction_states_at_300_K_per_cm3": 9.7e+20, "conduction_bottom_at": "zone-boundary point k = (0, 0.5, 0)", "distance_to_the_next_conduction_band_eV": 0.0, "hole_mass_mₑ": 11, "hole_masses_by_direction_mₑ": {"at 9° from a": 4.7, "at 8° from [01−1]": 16, "at 14° from [011]": "over 50"}, "hole_density_of_states_mass_mₑ": 8.9, "effective_density_of_valence_states_at_300_K_per_cm3": 6.7e+20, "valence_top_at": "zone-boundary point k = (0.5, 0, 0.5)", "distance_to_the_next_valence_band_eV": 0.07}, "structure": {"cell": {"a": 7.733, "b": 8.203, "c": 9.861, "alpha": 85.83, "beta": 86.23, "gamma": 83.37}, "sites": [["N", "2i", 0.2314, 0.2171, 0.2077], ["N", "2i", 0.2282, 0.0741, 0.4349], ["H", "2i", 0.0254, 0.3973, 0.1649], ["H", "2i", 0.0839, 0.6381, 0.506], ["H", "2i", 0.1239, 0.1084, 0.0507], ["H", "2i", 0.1649, 0.4449, 0.2895], ["H", "2i", 0.1425, 0.3878, 0.9163], ["H", "2i", 0.1688, 0.5603, 0.667], ["H", "2i", 0.2055, 0.6067, 0.0649], ["H", "2i", 0.2603, 0.4718, 0.5136], ["H", "2i", 0.2833, 0.7855, 0.315], ["H", "2i", 0.3184, 0.001, 0.112], ["H", "2i", 0.3457, 0.4561, 0.8673], ["H", "2i", 0.3601, 0.147, 0.8813], ["H", "2i", 0.3984, 0.4842, 0.1128], ["H", "2i", 0.4577, 0.6211, 0.3379], ["H", "2i", 0.4919, 0.2129, 0.0038], ["H", "2i", 0.4996, 0.8319, 0.3462], ["Pt", "2i", 0.2232, 0.9603, 0.617], ["C", "2i", 0.1613, 0.3921, 0.1916], ["C", "2i", 0.1988, 0.5834, 0.5585], ["C", "2i", 0.2267, 0.1415, 0.3272], ["C", "2i", 0.2533, 0.1227, 0.084], ["C", "2i", 0.2666, 0.4801, 0.08], ["C", "2i", 0.2747, 0.3903, 0.9493], ["C", "2i", 0.358, 0.2137, 0.9734], ["C", "2i", 0.4037, 0.7439, 0.3652], ["O", "2i", 0.489, 0.3485, 0.3893], ["S", "2i", 0.3544, 0.7277, 0.544], ["Cl", "2i", 0.0711, 0.1988, 0.7018], ["Cl", "2i", 0.2172, 0.834, 0.832]], "relaxed_in": "r²SCAN+rVV10", "starting_structure": "a measured one from the Crystallography Open Database"}, "ground_state": {"method": "r²SCAN+rVV10", "program": "dft", "energy_above_hull_meV_per_atom": 242, "magnetic_order": "none"}, "notes_on_the_results": {"notes": ["Electrons, whose edge lies at the zone-boundary point k = (0, 0.5, 0): 6.11 mₑ at 6° from [1−1−1], 22.2 at 16° from [1−11] and 70 at 13° from [110], with a harmonic mean of 13.5. Their density-of-states mass, with all bands and valleys, is 11.4 mₑ. At the edge's own wavevector, the next band lies 0.12 eV higher. Among the states within 0.1 eV of the edge, that vertical distance falls to zero.", "Holes, whose edge lies at the zone-boundary point k = (0.5, 0, 0.5): 4.66 mₑ at 9° from a, 16.3 at 8° from [01−1] and 630 at 14° from [011], with a harmonic mean of 10.8. Their density-of-states mass, with all bands and valleys, is 8.93 mₑ. At the edge's own wavevector, the next band lies 0.22 eV lower. Among the states within 0.1 eV of the edge, that vertical distance falls to about 0.07 eV."], "on_the_method": {"known_error": "We have no test on crystals of molecules or on bands as narrow as its electrons' and holes', whose masses depend strongly on the functional, and whose real carriers often hop as small polarons."}}, "run_times": {"this_property": ["r²SCAN+rVV10 single point with band energies, 5 runs (62 atoms, 20 k-points): from 13 s (bands at 1 k-point) to 91 s (bands at 320 k-points) on 16 vCPUs (Intel Xeon), summing to 4.3 min.", "BoltzTraP2, band interpolation and Boltzmann transport (62 atoms, 4 bands, 299 irreducible k-points): 2 s on 4 vCPUs (AMD EPYC).", "Together these used 69 vCPU-minutes."]}}